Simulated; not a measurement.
{"formula": "LaPuO5", "space_group": "C2/c", "property": "magnetic ground state among collinear orders", "method": {"name": "r²SCAN", "program": "dft", "known_error": "On compounds of Ce, Yb and the actinides in our tests, it told rightly whether a magnet has a net moment or is an antiferromagnet in 29 of 41, and gave moments to 30 of 43 that have no magnetic order."}, "notes": ["The moments are spins alone, and a site's is that within a sphere whose radius is about 0.4 of its atom's shortest bond.", "A label such as O2 counts that element's sites, in the structure's order.", "The values with spin–orbit coupling rest on a further run, with no atom moved and the spins started along c. All the others leave it out. A small change in an actinide's spin doesn't show that the coupling matters little.", "A partly filled 5f shell has several states in r²SCAN, and a calculation can end in one that is up to 0.1 eV per atom above the lowest, with another gap and another ranking of the magnetic orders.", "The moments on plutonium are the spins alone, without the orbital moment, which opposes the spin and is usually as large or larger. The real moments on plutonium, and their order, may be quite different, or they may vanish.", "r²SCAN puts the filled 5f levels of plutonium too high and the empty ones too low, so the real gap may be much wider than r²SCAN's, as it was by 1.5 to 2 eV in our tests of three dioxides.", "With spin–orbit coupling a gap in r²SCAN is usually too narrow, so it needn't be nearer the real one than the gap without."], "caution": "Some of these results are doubtful; see the notes after them.", "values": {"magnetic_order": "antiferromagnetic", "kind_of_order_is_decided_in_this_method": true, "net_moment_μB_per_formula_unit": 0.0, "site_moments_μB": {"Pu": [1.04, -1.04], "O2": [0.06, -0.06], "O3": [0.05, -0.05]}, "with_spin_orbit": {"sizes_of_spin_moments_μB": {"Pu": 0.94}}, "without_it_on_the_same_k_points": {"sizes_of_spin_moments_μB": {"Pu": 1.04}}, "list_of_orders": [{"order": "the ground state's order (spins opposed in all of the Pu–Pu pairs at 4.12 Å, half at 5.80 Å and all at 6.69 Å)", "energy_meV_per_magnetic_atom": -3.6}, {"order": "spins opposed in all of the Pu–Pu pairs at 4.12 Å, half at 5.80 Å and none at 6.69 Å", "energy_meV_per_magnetic_atom": -2.9}, {"order": "spins opposed in half of the Pu–Pu pairs at 4.12 Å, half at 5.80 Å and all at 6.69 Å", "energy_meV_per_magnetic_atom": -2.3}, {"order": "spins opposed in half of the Pu–Pu pairs at 4.12 Å, 1/4 at 5.80 Å and none at 6.69 Å", "energy_meV_per_magnetic_atom": -1.4}, {"order": "parallel spins", "energy_meV_per_magnetic_atom": 0}]}, "structure": {"cell": {"a": 9.49, "b": 6.689, "c": 8.237, "beta": 115.74}, "sites": [["La", "4e", 0, 0.4549, 0.25], ["Pu", "4a", 0, 0, 0], ["O", "4e", 0, 0.0934, 0.25], ["O", "8f", 0.0048, 0.2935, 0.9681], ["O", "8f", 0.2172, 0.0078, 0.6103]], "relaxed_in": "r²SCAN", "starting_structure": "a calculated one from the Alexandria database"}, "ground_state": {"method": "r²SCAN", "program": "dft", "energy_above_hull_meV_per_atom": 52}, "notes_on_the_results": {"notes": ["By their coarse meshes of k-points, the list's energies can be several meV off.", "Spins are opposed in all of the Pu–Pu pairs at 4.12 Å and in half at 5.80 Å. The spins form alternating (1 1 −2) layers, 3.5 Å apart. The pairs that O bridges at over 140° are Pu–O–Pu at 4.12 Å (146°), all opposed.", "This is the lowest state found from ten collinear starts. The list's distances and energies, per Pu, are from rougher runs with fewer k-points, on the structure relaxed from parallel spins. With the full k-points, and relaxed only where that promised a gain, this state lies 3.6 meV per Pu below parallel spins. Relaxing this order promised next to no gain, so its structure is the one to which the parallel start relaxed. The list leaves out further states, from −1.4 up."]}}